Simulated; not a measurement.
{"material": "Ta(110) on LiNbO₃(11−20) (lithium niobate structure)", "family": "metal films on ceramics with which they would react", "design": {"metal": "Ta(110)", "substrate": "LiNbO3(11-20)"}, "interface": "Ta(110) on LiNbO₃(11−20) (lithium niobate structure)", "metal_structure": "bcc", "model": "A clean film on a clean face, at 0 K. It is strained to a common cell with at least six of its atoms to a layer, and never to a smaller one or a multiple of that, even where the two lattices match, so it usually meets the face at many different sites. The work of adhesion is the work to part them, or twice the metal's surface energy if that is less. The contact angle follows from it by the Young–Dupré equation.", "method": "r²SCAN+rVV10 with PAW at 450 eV, in the DFT code. The learned potential PET-MAD searched for the face's reconstruction and the film's placing, and DFT relaxed the lowest that it found, with the ceramic's lower half held and the film's outer layers rigid. There is no dipole correction. Each material's crystal and surface energy, and an insulator's band edges, were calculated once beforehand, and aren't among this design's timed runs.", "check_against_measurements": {"summary": "This method failed its check. On 45 pairs that would react, changes in the work of adhesion were 1.3 J/m² from those of liquid drops, mostly read at second hand, where 0.45 was allowed and predicting none gives 0.94. Under half of the large changes had the right sign. The drops' works were divided by 0.78, for temperature. A real drop lies on the products of its reaction, while this film lies on the unreacted crystal. The angle was not scored, and the height and any barrier are unchecked.", "properties": {}}, "known_limit": "The work to part is the strained film's, while the metal's surface energy is the unstrained one. The contact angle, the cap on the work of adhesion and any interface energy therefore mix the two, and may be biased where the strain changes the film's area by over 5%, as it does in this cell. The size of that bias wasn't calculated.", "warnings": ["A barrier below about 1 eV may be no barrier at all, since r²SCAN's Fermi level stops near its own conduction edge, which lies up to 0.8 eV below HSE06's.", "There is no Hubbard U, and no spin unless the metal is a magnet, so electrons that pass to the oxide's cations are poorly described."], "caution": "Some of these results are doubtful; see the notes after them.", "work_of_adhesion_J_per_m2": 2.76, "work_to_part_J_per_m2": 2.76, "work_to_part_before_sides_relax_J_per_m2": 7.33, "work_to_part_by_PET_MAD_J_per_m2": 2.31, "given_back_as_sides_relax_J_per_m2": {"film": 0.26, "ceramic": 4.31}, "contact_angle_degrees": 92, "metal_surface_energy_J_per_m2": 2.86, "ceramic_surface_energy_mean_of_both_faces_J_per_m2": 1.41, "first_layer_above_highest_ceramic_atom_angstrom": 1.06, "first_layer_to_nearest_ceramic_atom": {"Ta–O": {"least_angstrom": 2.08, "mean_angstrom": 2.12, "film_atoms": 10, "film_atoms_near_the_least": 10, "near_means_within_angstrom": 0.35}, "Ta–Li": {"least_angstrom": 2.85, "mean_angstrom": 3.18, "film_atoms": 10, "film_atoms_near_the_least": 5, "near_means_within_angstrom": 0.35}, "Ta–Nb": {"least_angstrom": 2.86, "mean_angstrom": 3.1, "film_atoms": 10, "film_atoms_near_the_least": 7, "near_means_within_angstrom": 0.35}}, "in_the_top_angstrom_of_a_cell_of_the_bare_face": "3 O, 2 Li and 2 Nb", "area_angstrom2": 81.8, "film_principal_strains": [0.0506, 0.0136], "angle_as_laid_between_film_shortest_in_plane_bond_and_face_shortest_repeat_degrees": 14.9, "k_mesh": [3, 3, 1], "electron_barrier_with_HSE06_edges_eV": 0.89, "ceramic_HSE06_gap_on_its_mesh_eV": 5.07, "barrier_range_over_the_middle_atoms_eV": 1.33, "barrier_definition": "The bulk's HSE06 conduction edge, lined up on the electrostatic potential at the slab's middle atoms, less the slab's r²SCAN+rVV10 Fermi level. The range is the span of those atoms' line-ups. That span is between single sites of a thin, relaxed slab, and isn't the mean's error. In 173 test designs the innermost atoms alone moved the mean by at most about 0.25 eV.", "bulk_HSE06_and_r2SCAN_edges_seconds_on_16_CPUs": 8, "crystals": ["LiNbO₃ is indexed in R3c, with a = 5.114 Å, c = 13.845 Å, as DFT relaxed it. It started from the Crystallography Open Database's entry 2101175, which PET-MAD relaxed first."], "structure_relaxed_by_PET_MAD": {"cell_angstrom": [[-6.98, 5.455, 0.0], [-8.01, -5.455, 0.0], [0.0, 0.0, 28.987]], "elements": ["O", "O", "O", "O", "O", "O", "Li", "Li", "Li", "Li", "Nb", "Nb", "Nb", "Nb", "O", "O", "O", "O", "O", "O", "O", "O", "O", "O", "O", "O", "Li", "Li", "Li", "Li", "Nb", "Nb", "Nb", "Nb", "O", "O", "O", "O", "O", "O", "O", "O", "O", "O", "O", "O", "Li", "Li", "Li", "Li", "Nb", "Nb", "Nb", "Nb", "O", "O", "O", "O", "O", "O", "O", "O", "O", "O", "O", "O", "Li", "Li", "Li", "Li", "Nb", "Nb", "Nb", "Nb", "O", "O", "O", "O", "O", "O", "Ta", "Ta", "Ta", "Ta", "Ta", "Ta", "Ta", "Ta", "Ta", "Ta", "Ta", "Ta", "Ta", "Ta", "Ta", "Ta", "Ta", "Ta", "Ta", "Ta", "Ta", "Ta", "Ta", "Ta", "Ta", "Ta", "Ta", "Ta", "Ta", "Ta", "Ta", "Ta", "Ta", "Ta", "Ta", "Ta", "Ta", "Ta", "Ta", "Ta"], "positions_angstrom": [[-4.633, 1.416, 5.5], [-12.128, 1.416, 5.5], [-9.131, -0.36, 5.59], [-1.636, -0.36, 5.59], [-6.816, 3.083, 5.725], [-7.332, -2.372, 5.725], [-7.357, 0.466, 6.167], [-7.872, -4.988, 6.167], [-3.502, 0.106, 6.216], [-10.997, 0.106, 6.216], [-9.098, -1.906, 6.498], [-8.583, 3.549, 6.498], [-5.017, 2.871, 6.416], [-5.532, -2.584, 6.416], [-11.084, -1.994, 6.51], [-3.589, -1.994, 6.51], [-13.32, -0.501, 7.259], [-5.825, -0.501, 7.259], [-8.891, -3.874, 7.388], [-8.376, 1.581, 7.388], [-8.597, -1.205, 8.132], [-8.082, 4.25, 8.132], [-5.418, 2.232, 8.112], [-5.934, -3.222, 8.112], [-3.365, 0.577, 8.302], [-10.86, 0.577, 8.302], [-3.597, 2.664, 9.195], [-4.112, -2.791, 9.195], [-7.146, 2.773, 9.07], [-7.661, -2.682, 9.07], [-5.379, 0.254, 8.887], [-12.874, 0.254, 8.887], [-1.577, 0.672, 8.903], [-9.072, 0.672, 8.903], [-7.087, 0.601, 9.646], [-7.602, -4.854, 9.646], [-9.742, -3.182, 9.888], [-9.227, 2.273, 9.888], [-12.328, -1.161, 9.973], [-4.833, -1.161, 9.973], [-4.579, 1.567, 10.534], [-12.135, 1.618, 10.585], [-9.511, -0.422, 10.613], [-1.888, -0.463, 10.657], [-6.831, 3.275, 10.945], [-7.358, -2.087, 10.942], [-7.462, 0.244, 11.694], [-14.956, 0.113, 11.484], [-3.619, 0.034, 11.286], [-11.268, 0.07, 11.382], [-9.358, -2.073, 11.553], [-8.812, 3.258, 11.582], [-5.059, 3.066, 11.531], [-5.606, -2.31, 11.553], [-11.124, -2.102, 12.203], [-3.619, -2.007, 12.164], [-13.262, -0.589, 12.608], [-5.826, -0.491, 12.644], [-8.737, -3.665, 12.696], [-8.352, 1.743, 12.775], [-8.792, -1.003, 13.121], [-8.09, 4.336, 13.208], [-5.398, 2.165, 13.196], [-5.961, -3.138, 13.311], [-3.14, 0.716, 13.071], [-10.912, 0.788, 13.096], [-11.696, -2.442, 14.014], [-11.027, 2.829, 13.88], [-7.055, 2.837, 13.846], [-7.693, -2.364, 13.836], [-4.748, 0.394, 13.965], [-12.641, 0.492, 14.069], [-1.381, 0.535, 14.045], [-9.372, 0.514, 14.206], [-7.593, -0.038, 15.354], [-7.532, -4.973, 14.951], [-8.694, -2.845, 15.487], [-9.593, 2.398, 15.291], [-13.254, -1.732, 15.397], [-4.642, -1.278, 15.088], [-7.989, 1.754, 16.61], [-5.048, 1.954, 16.503], [-11.765, -0.907, 16.604], [-8.985, -1.128, 16.597], [-6.023, -0.811, 16.532], [-2.936, -1.098, 16.412], [-6.85, 4.496, 16.524], [-10.231, -3.78, 16.612], [-7.094, -3.648, 16.603], [-11.058, 1.657, 16.629], [-8.97, 3.167, 18.844], [-5.978, 3.121, 18.862], [-12.972, 0.392, 18.818], [-9.953, 0.431, 18.841], [-6.964, 0.429, 18.896], [-3.984, 0.355, 18.776], [-0.972, 0.414, 18.799], [-10.984, -2.339, 18.865], [-7.991, -2.297, 18.899], [-5.001, -2.322, 18.819], [-7.967, 1.774, 21.157], [-4.969, 1.774, 21.157], [-11.972, -0.953, 21.157], [-8.974, -0.953, 21.157], [-5.976, -0.953, 21.157], [-2.978, -0.953, 21.157], [-6.96, 4.502, 21.157], [-9.981, -3.68, 21.157], [-6.983, -3.68, 21.157], [-10.965, 1.774, 21.157], [-8.963, 3.138, 23.488], [-5.965, 3.138, 23.488], [-12.968, 0.41, 23.488], [-9.97, 0.41, 23.488], [-6.972, 0.41, 23.488], [-3.974, 0.41, 23.488], [-0.976, 0.41, 23.488], [-10.977, -2.317, 23.488], [-7.979, -2.317, 23.488], [-4.981, -2.317, 23.488]]}, "structure_relaxed_by_DFT": {"cell_angstrom": [[-6.98, 5.455, 0.0], [-8.01, -5.455, 0.0], [0.0, 0.0, 28.987]], "elements": ["O", "O", "O", "O", "O", "O", "Li", "Li", "Li", "Li", "Nb", "Nb", "Nb", "Nb", "O", "O", "O", "O", "O", "O", "O", "O", "O", "O", "O", "O", "Li", "Li", "Li", "Li", "Nb", "Nb", "Nb", "Nb", "O", "O", "O", "O", "O", "O", "O", "O", "O", "O", "O", "O", "Li", "Li", "Li", "Li", "Nb", "Nb", "Nb", "Nb", "O", "O", "O", "O", "O", "O", "O", "O", "O", "O", "O", "O", "Li", "Li", "Li", "Li", "Nb", "Nb", "Nb", "Nb", "O", "O", "O", "O", "O", "O", "Ta", "Ta", "Ta", "Ta", "Ta", "Ta", "Ta", "Ta", "Ta", "Ta", "Ta", "Ta", "Ta", "Ta", "Ta", "Ta", "Ta", "Ta", "Ta", "Ta", "Ta", "Ta", "Ta", "Ta", "Ta", "Ta", "Ta", "Ta", "Ta", "Ta", "Ta", "Ta", "Ta", "Ta", "Ta", "Ta", "Ta", "Ta", "Ta", "Ta"], "positions_angstrom": [[-4.633, 1.416, 5.5], [-12.128, 1.416, 5.5], [-9.131, -0.36, 5.59], [-1.636, -0.36, 5.59], [-6.816, 3.083, 5.725], [-7.332, -2.372, 5.725], [-7.357, 0.466, 6.167], [-7.872, -4.988, 6.167], [-3.502, 0.106, 6.216], [-10.997, 0.106, 6.216], [-9.098, -1.906, 6.498], [-8.583, 3.549, 6.498], [-5.017, 2.871, 6.416], [-5.532, -2.584, 6.416], [-11.084, -1.994, 6.51], [-3.589, -1.994, 6.51], [-13.32, -0.501, 7.259], [-5.825, -0.501, 7.259], [-8.891, -3.874, 7.388], [-8.376, 1.581, 7.388], [-8.597, -1.205, 8.132], [-8.082, 4.25, 8.132], [-5.418, 2.232, 8.112], [-5.934, -3.222, 8.112], [-3.365, 0.577, 8.302], [-10.86, 0.577, 8.302], [-3.597, 2.664, 9.195], [-4.112, -2.791, 9.195], [-7.146, 2.773, 9.07], [-7.661, -2.682, 9.07], [-5.379, 0.254, 8.887], [-12.874, 0.254, 8.887], [-1.577, 0.672, 8.903], [-9.072, 0.672, 8.903], [-7.087, 0.601, 9.646], [-7.602, -4.854, 9.646], [-9.742, -3.182, 9.888], [-9.227, 2.273, 9.888], [-12.328, -1.161, 9.973], [-4.833, -1.161, 9.973], [-4.576, 1.556, 10.513], [-12.14, 1.637, 10.57], [-9.48, -0.427, 10.585], [-1.86, -0.443, 10.594], [-6.813, 3.26, 10.928], [-7.34, -2.053, 10.942], [-7.472, 0.186, 11.766], [-14.994, 0.113, 11.478], [-3.591, 0.025, 11.25], [-11.241, 0.078, 11.335], [-9.349, -2.115, 11.563], [-8.794, 3.22, 11.578], [-5.059, 3.022, 11.565], [-5.604, -2.298, 11.589], [-11.128, -2.054, 12.171], [-3.59, -1.937, 12.161], [-13.304, -0.597, 12.553], [-5.754, -0.492, 12.66], [-8.726, -3.668, 12.634], [-8.368, 1.722, 12.661], [-8.789, -1.02, 13.135], [-8.029, 4.322, 13.162], [-5.355, 2.145, 13.238], [-5.995, -3.117, 13.316], [-3.073, 0.804, 12.975], [-10.993, 0.927, 13.047], [-11.677, -2.338, 14.025], [-10.931, 2.821, 13.834], [-7.119, 2.714, 13.806], [-7.758, -2.45, 13.826], [-4.604, 0.351, 13.988], [-12.685, 0.451, 13.996], [-1.45, 0.466, 14.03], [-9.6, 0.364, 14.234], [-7.779, 0.171, 15.405], [-7.563, -4.793, 14.914], [-8.75, -2.726, 15.48], [-9.55, 2.213, 15.152], [-13.161, -1.472, 15.279], [-4.618, -1.308, 15.202], [-7.995, 1.946, 16.583], [-5.046, 2.178, 16.451], [-11.699, -0.599, 16.526], [-8.944, -1.014, 16.658], [-6.038, -0.588, 16.538], [-2.88, -0.765, 16.393], [-6.824, 4.646, 16.452], [-10.258, -3.611, 16.633], [-7.118, -3.472, 16.56], [-11.098, 2.046, 16.571], [-8.922, 3.409, 18.771], [-5.939, 3.384, 18.809], [-12.937, 0.654, 18.776], [-9.948, 0.694, 18.778], [-6.95, 0.675, 18.85], [-3.961, 0.642, 18.707], [-0.932, 0.631, 18.765], [-10.96, -2.063, 18.817], [-7.945, -2.082, 18.888], [-4.987, -2.062, 18.807], [-7.934, 2.029, 21.043], [-4.936, 2.029, 21.043], [-11.94, -0.698, 21.043], [-8.942, -0.698, 21.043], [-5.944, -0.698, 21.043], [-2.946, -0.698, 21.043], [-6.927, 4.757, 21.043], [-9.949, -3.425, 21.043], [-6.951, -3.425, 21.043], [-10.932, 2.029, 21.043], [-8.93, 3.393, 23.374], [-5.932, 3.393, 23.374], [-12.935, 0.666, 23.374], [-9.937, 0.666, 23.374], [-6.939, 0.666, 23.374], [-3.941, 0.666, 23.374], [-0.943, 0.666, 23.374], [-10.944, -2.062, 23.374], [-7.946, -2.062, 23.374], [-4.948, -2.062, 23.374]]}, "notes_on_the_results": {"warnings": ["The ceramic's top, from which the height is taken, is at its highest O, and 0.42 Å above the bare face's. Of the atoms in its outer 1 Å, 6 of 6 O have risen by 0.11 to 0.60 Å, 1 of 3 Nb has risen by 0.20 Å, 2 of 3 Nb have sunk by 0.14 to 0.15 Å and 4 of 4 Li have sunk by 0.32 to 0.57 Å.", "By PET-MAD's energies of known phases, these two would react, by 0.15 eV an atom. This is their contact before any new phase has grown."]}, "run_times": ["search of a film's placings with PET-MAD (120 atoms): 116 s on 16 vCPUs (Intel Xeon).", "r²SCAN+rVV10 relaxation of a slab, 6 runs (40 to 120 atoms): 38 to 1,157 s each on 16 vCPUs (Intel Xeon).", "r²SCAN+rVV10 levels of a slab (120 atoms): 61 s on 16 vCPUs (Intel Xeon)."]}